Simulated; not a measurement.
{"formula": "Ga2HfF6", "space_group": "P4_2/mnm", "property": "band gap", "method": {"name": "HSE06, without phonons or spin–orbit coupling, but for the values that name the coupling", "program": "dft"}, "notes": ["HSE06's band edges were sought on its k-mesh, at points where the ground state's bands lie at or near their edges, and where its own levels pointed to a narrower gap. So a place that symmetry doesn't fix is usually taken from those bands, and is only rough.", "The change that spin–orbit coupling makes to the gap is from HSE06 made self-consistent with it.", "Coordinates of k are in the reciprocal axes of the conventional cell."], "caution": "The crystal's structure or ground state is in some doubt; see the notes after the results.", "values": {"band_gap_eV": 4.75, "gap_type": "indirect", "valence_top_at": "Γ", "conduction_bottom_at": "near k = (0.4, 0, 0)", "least_direct_gap_eV": 5.13, "least_direct_gap_at": "near k = (0.28, 0, 0)", "band_gap_with_spin_orbit_eV": 4.75, "least_direct_gap_with_spin_orbit_eV": 5.12}, "structure": {"cell": {"a": 5.07, "c": 13.332}, "sites": [["Ga", "4e", 0, 0, 0.3503], ["Hf", "2a", 0, 0, 0], ["F", "4f", 0.2843, 0.2843, 0], ["F", "8j", 0.3061, 0.3061, 0.3932]], "relaxed_in": "r²SCAN", "starting_structure": "a calculated one from the Alexandria database"}, "ground_state": {"method": "r²SCAN", "program": "dft", "energy_above_hull_meV_per_atom": 192, "band_gap_eV": 4.07, "band_gap_with_spin_orbit_eV": 4.07, "magnetic_order": "none"}, "notes_on_the_results": {"notes": ["The remaining notes are on the crystal's structure and ground state.", "The crystal's relaxation moved far from the starting structure."], "on_the_method": {"known_error": "In our tests on ten ionic halides to which it gave 4 to 6 eV, HSE06 was 1.1 to 2.6 eV narrower than the measured band gap."}}, "run_times": {"this_property": ["HSE06 single point with band energies, 2 runs (18 atoms, 16 k-points): 12 s (bands at 2 k-points) and 17 s (bands at 5 k-points) on 16 vCPUs (AMD EPYC).", "HSE06+SOC single point with band energies (18 atoms, 16 k-points, bands at 2 k-points): 49 s on 32 vCPUs (AMD EPYC).", "Together these used 34 vCPU-minutes."]}}